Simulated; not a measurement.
{"formula": "C8H18BrNO2SZn", "space_group": "P-1", "property": "band gap", "method": {"name": "HSE06, without phonons or spin–orbit coupling, but for the values that name the coupling", "program": "dft", "known_error": "In our tests on crystals of molecules or rare-gas atoms, HSE06's gap was 2 to 4.6 eV narrower than our G₀W₀'s and 3.8 narrower than one measured band gap, though 0.3 above one edge of absorption."}, "notes": ["Coordinates of k are in the reciprocal axes of the conventional cell."], "values": {"band_gap_eV": 5.56, "gap_type": "direct", "valence_top_at": "Γ", "conduction_bottom_at": "Γ", "least_direct_gap_eV": 5.56, "band_gap_with_spin_orbit_eV": 5.55}, "structure": {"cell": {"a": 7.856, "b": 9.577, "c": 9.791, "alpha": 104.14, "beta": 97.7, "gamma": 106.46}, "sites": [["N", "2i", 0.1247, 0.3337, 0.1977], ["H", "2i", 0.0344, 0.895, 0.8582], ["H", "2i", 0.0564, 0.1663, 0.0024], ["H", "2i", 0.1596, 0.6878, 0.0139], ["H", "2i", 0.177, 0.0598, 0.3544], ["H", "2i", 0.2055, 0.4241, 0.0367], ["H", "2i", 0.2504, 0.7483, 0.8734], ["H", "2i", 0.2423, 0.4863, 0.5506], ["H", "2i", 0.2763, 0.8833, 0.0424], ["H", "2i", 0.2581, 0.2332, 0.4988], ["H", "2i", 0.306, 0.5454, 0.2121], ["H", "2i", 0.3714, 0.5431, 0.4242], ["H", "2i", 0.3881, 0.2543, 0.071], ["H", "2i", 0.4176, 0.1416, 0.4353], ["H", "2i", 0.4013, 0.2482, 0.7648], ["H", "2i", 0.4252, 0.0839, 0.8099], ["H", "2i", 0.4454, 0.8438, 0.3107], ["H", "2i", 0.4908, 0.3735, 0.2493], ["H", "2i", 0.4657, 0.5574, 0.8981], ["Zn", "2i", 0.126, 0.6728, 0.4599], ["C", "2i", 0.0078, 0.8027, 0.9078], ["C", "2i", 0.1088, 0.3695, 0.3357], ["C", "2i", 0.1847, 0.7784, 0.9623], ["C", "2i", 0.2354, 0.505, 0.4446], ["C", "2i", 0.2665, 0.4274, 0.1451], ["C", "2i", 0.2802, 0.1258, 0.4528], ["C", "2i", 0.4294, 0.3714, 0.1416], ["C", "2i", 0.4275, 0.1411, 0.7263], ["O", "2i", 0.0255, 0.719, 0.6335], ["O", "2i", 0.311, 0.8831, 0.5211], ["S", "2i", 0.2445, 0.0182, 0.578], ["Br", "2i", 0.0709, 0.3167, 0.7452]], "relaxed_in": "r²SCAN+rVV10", "starting_structure": "a measured one from the Crystallography Open Database"}, "ground_state": {"method": "r²SCAN+rVV10", "program": "dft", "energy_above_hull_meV_per_atom": 166, "band_gap_eV": 4.6, "magnetic_order": "none"}, "notes_on_the_results": {"notes": ["The conduction bands are as low at a point near k = (−0.22, 0.02, 0.09), to within 0.01 eV.", "The gap with spin–orbit coupling is HSE06's, less the 0.01 eV that the coupling takes from the gap in r²SCAN on this structure."]}, "run_times": {"this_property": ["HSE06 single point with band energies (64 atoms, 12 k-points, bands at 8 k-points): 34 s on 32 vCPUs (Intel Xeon).", "r²SCAN single point, 2 runs (64 atoms): 15 s (18 k-points) and 37 s (80 k-points) on 16 vCPUs (Intel Xeon).", "r²SCAN single point with band energies, 3 runs (64 atoms, 18 k-points): from 19 s (bands at 79 k-points) to 48 s (bands at 45 k-points) on 16 vCPUs, summing to 91 s.", "r²SCAN+SOC single point with band energies (64 atoms, 18 k-points, with a search for the band edges over many further k-points): 20 s on 16 vCPUs (AMD EPYC).", "Together these used 62 vCPU-minutes.", "Of these, the runs added for a study of the band edges with spin–orbit coupling (methods run: r²SCAN, r²SCAN+SOC) used 43 vCPU-minutes.", "A calculation may also rest on runs that weren't added for it."]}}